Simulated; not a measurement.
{"formula": "AlV2O4", "space_group": "I4_1/amd", "property": "Bader charges", "method": {"name": "r²SCAN+U (U = 1 eV on V), with Bader's analysis of the density", "program": "our DFT code", "known_error": "In our tests on over 100 crystals, our DFT code's and VASP's mean charges of an element differed by 0.01 e in the median, and by about 0.3 e at most, in perchlorates, where our DFT code's match a calculation with all the electrons."}, "notes": ["A Bader charge is not an oxidation state: in a salt it's usually smaller, and in an alloy it also counts how the atoms share the space.", "Our own script averages the atoms' charges, and gives any maximum of the density on a bond between two like atoms of a non-metal or metalloid to those atoms.", "Electrons between the atoms, as in an electride, count as an atom's unless the density has a maximum there.", "The remaining notes are on the crystal's structure and ground state.", "r²SCAN+U can choose the wrong magnetic order, or give one to a crystal that really has none."], "caution": "The crystal's structure or ground state is in some doubt; see the notes after the results.", "values": {"mean_charges_e": {"Al": 2.56, "V": 1.74, "O": -1.51}, "mean_basin_volumes_Å3": {"Al": 3.6, "V": 8.3, "O": 12.6}}, "structure": {"origin_choice": 2, "cell": {"a": 5.807, "c": 8.38}, "sites": [["Al", "4a", 0, 0.75, 0.125], ["V", "8d", 0, 0, 0.5], ["O", "16h", 0, -0.0014, 0.2494]], "relaxed_in": "r²SCAN+U (U = 1 eV on V)", "starting_structure": "a calculated one from the Materials Project"}, "ground_state": {"method": "r²SCAN+U", "program": "our DFT code", "energy_above_hull_meV_per_atom": 0, "magnetic_order": "antiferromagnetic"}, "notes_on_the_results": {"notes": ["The remaining notes are on the crystal's structure and ground state.", "The crystal comes out as a metal with its U, which suits insulators: a U favours moments, and an order of charges or orbitals that would open a gap can be missed."]}, "run_times": {"this_property": ["Our DFT code, r²SCAN+U single point with Bader charges (14 atoms, 7×7×7 k-mesh, spin-polarised): 15 s on 16 vCPUs (AMD EPYC)."]}}